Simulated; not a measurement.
{"formula": "CaBi(BF4)F6", "space_group": "P2_1/c", "property": "relaxed structure and formation energy", "method": {"name": "r²SCAN", "program": "dft", "known_error": "On oxides and halides in our tests, it missed measured formation enthalpies by 0.07 eV per atom and volumes by 1% on average. Its competing phases and elements may have used any of our builds. Put on one zero, their energies agreed within 0.13 meV per atom in nine of ten, but about one magnetic run in fifty ended in another state."}, "notes": ["The values with spin–orbit coupling rest on a further run, with no atom moved. All the others leave it out. In our tests on four compounds of Pb, formation energies lay 0.12 eV per atom below measured enthalpies on average without the coupling, and 0.03 below with it.", "The hull is built from a list of measured and predicted phases of these elements, in the same method. Most of those were relaxed by a learned potential and then loosely by DFT, which in a few left the potential's cell as it was.", "Without spin–orbit coupling, which lowers free atoms of Tl, Pb, Bi and Po, the cohesive energy is too high.", "A label such as F1 counts that element's sites, in the structure's order.", "Our list of phases has no other structure of this formula, so none was compared.", "The gap of a halide in r²SCAN is typically 25 to 35% too narrow, by our tests."], "values": {"formation_energy_eV_per_atom": -2.896, "energy_above_hull_meV_per_atom": 0, "cohesive_energy_eV_per_atom": 4.38, "band_gap_eV": 3.64, "gap_is_direct": true, "least_direct_gap_eV": 3.64, "density_g_per_cm3": 4.13, "volume_Å3_per_atom": 13.92, "magnetic_order": "none", "formation_energy_with_spin_orbit_eV_per_atom": -2.855, "band_gap_with_spin_orbit_eV": 3.67, "least_direct_gap_with_spin_orbit_eV": 3.67, "dimensions_of_bonding": 3, "is_polar": false, "nearest_neighbours_Å": {"B–F": 1.4, "Bi–F": 1.97, "Ca–F": 2.3}, "neighbours": {"Ca": "8 F at 2.30 to 2.44 Å [1 more F at 3.23 Å]", "Bi": "6 F at 1.97 to 2.03 Å [BiF₆ octahedron]", "B": "4 F at 1.40 Å", "F1, F2, F4 and F5": "1 B at 1.40 Å and 1 Ca at 2.30 to 2.35 Å", "F3, F6, F8 and F10": "1 Bi at 2.02 to 2.03 Å and 1 Ca at 2.33 to 2.44 Å", "F7 and F9": "1 Bi at 1.97 to 1.98 Å"}, "lowest_mixture_of_other_formulas": [{"formula": "CaBi2F12", "space_group": "P-1", "share_of_atoms": 0.577, "formation_energy_eV_per_atom": -2.447, "structure_is_by_analogy": true}, {"formula": "Ca(BF4)2", "space_group": "Pbca", "share_of_atoms": 0.423, "formation_energy_eV_per_atom": -3.461}], "energy_above_that_mixture_meV_per_atom": -20}, "structure": {"cell": {"a": 8.467, "b": 9.575, "c": 8.942, "beta": 92.82}, "sites": [["Ca", "4e", 0.1785, 0.0243, 0.2815], ["Bi", "4e", 0.3318, 0.0616, 0.7364], ["B", "4e", 0.0582, 0.7327, 0.5024], ["F", "4e", 0.0171, 0.1514, 0.1097], ["F", "4e", 0.0565, 0.1954, 0.4195], ["F", "4e", 0.0931, 0.0558, 0.7067], ["F", "4e", 0.1447, 0.6452, 0.6006], ["F", "4e", 0.1597, 0.6705, 0.9399], ["F", "4e", 0.3235, 0.2278, 0.2312], ["F", "4e", 0.3201, 0.0732, 0.9568], ["F", "4e", 0.3393, 0.068, 0.5113], ["F", "4e", 0.3381, 0.6438, 0.2382], ["F", "4e", 0.4295, 0.5686, 0.7497]], "relaxed_in": "r²SCAN", "before_relaxation": {"source": "a guess, made by putting other elements into another crystal's structure, and relaxing or resizing it with learned potentials", "space_group": "P2_1/c", "cell": {"a": 8.53, "b": 9.548, "c": 9.117, "beta": 93.81}, "sites": [["Ca", "4e", 0.1776, 0.0228, 0.2853], ["Bi", "4e", 0.3323, 0.0611, 0.7344], ["B", "4e", 0.0554, 0.7307, 0.5024], ["F", "4e", 0.024, 0.1502, 0.107], ["F", "4e", 0.0546, 0.1946, 0.42], ["F", "4e", 0.0939, 0.0546, 0.7077], ["F", "4e", 0.1424, 0.6424, 0.599], ["F", "4e", 0.1564, 0.6742, 0.9392], ["F", "4e", 0.3233, 0.227, 0.231], ["F", "4e", 0.3282, 0.0724, 0.9514], ["F", "4e", 0.3335, 0.0692, 0.5125], ["F", "4e", 0.3382, 0.6455, 0.2349], ["F", "4e", 0.4297, 0.5695, 0.7591]]}}, "notes_on_the_results": {"notes": ["DFT reaches this structure both by itself and after a learned potential has taken the relaxation's first steps. No distortion of lower symmetry was looked for, except any that an order of spins or orbitals brings, so the crystal may be unstable against one.", "Through its 8 F, Ca shares corners with 4 Bi and 4 B. Through its 6 F, Bi shares corners with 4 Ca. Through its 4 F, B shares corners with 4 Ca.", "The formation energy is relative to fcc Ca, rhombohedral Bi, α-rhombohedral B and F₂ molecules.", "The relaxed crystal is itself among the listed phases, one built by analogy with a form of BiCdBF₁₀.", "No moments survive from a start with parallel spins.", "The band gap is direct, at Γ. The valence bands are as high at the zone-boundary point k = (0.5, 0, 0), to within 0.01 eV. Here k is in the reciprocal axes of the conventional cell."]}, "run_times": {"relaxation_and_ground_state": ["The learned potential PET-MAD, first guess at the structure, which DFT may not use (52 atoms): 24 s on 4 vCPUs (AMD EPYC).", "r²SCAN single point, 3 runs (52 atoms): from 17 s to 22 s (both of those: 16 k-points, spin-polarised) on 16 vCPUs (AMD EPYC), summing to 59 s.", "r²SCAN single point (52 atoms, 8 k-points): 29 s on 4 vCPUs (AMD EPYC).", "r²SCAN relaxation, 2 runs (52 atoms): 13 s (8 k-points, 5 steps) and 25 s (16 k-points, 8 steps) on 16 vCPUs (AMD EPYC).", "r²SCAN single point with band energies, 2 runs (52 atoms, 16 k-points): 19 s (bands at 21 k-points) and 50 s (bands at 69 k-points) on 16 vCPUs (AMD EPYC).", "r²SCAN+SOC single point with band energies (52 atoms, 8 k-points, bands at 13 k-points): 45 s on 16 vCPUs (AMD EPYC).", "Together these used 60 vCPU-minutes."]}}